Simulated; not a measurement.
{"formula": "KGdMgS3", "space_group": "P2_1/m", "property": "magnetic ground state among collinear orders", "method": {"name": "r²SCAN+rVV10", "program": "dft", "known_error": "On compounds whose moments are Gd's in our tests, it told rightly whether a magnet has a net moment or is an antiferromagnet in 74 of 88, and gave a net moment to 14 of the 68 antiferromagnets. Its competing phases and elements may have used any of our builds. Put on one zero, their energies agreed within 0.13 meV per atom in nine of ten, but about one magnetic run in fifty ended in another state."}, "notes": ["The moments are spins alone, and a site's is that within a sphere whose radius is about 0.4 of its atom's shortest bond.", "The gap in r²SCAN+rVV10 is typically 20 to 30% too narrow, by our tests."], "caution": "Some of these results are doubtful; see the notes after them.", "structure": {"cell": {"a": 8.606, "b": 4.109, "c": 9.479, "beta": 104.86}, "sites": [["K", "2e", 0.1997, 0.25, 0.2214], ["Gd", "2e", 0.6666, 0.25, 0.1375], ["Mg", "2e", 0.0864, 0.25, 0.6081], ["S", "2e", 0.1148, 0.25, 0.8638], ["S", "2e", 0.5423, 0.25, 0.8447], ["S", "2e", 0.8023, 0.25, 0.4628]], "relaxed_in": "r²SCAN+rVV10", "starting_structure": "a calculated one from the Open Quantum Materials Database"}, "values": {"magnetic_order": "antiferromagnetic", "kind_of_order_is_decided_in_this_method": true, "net_moment_μB_per_formula_unit": 0.0, "site_moments_μB": {"Gd": [6.96, -6.96]}, "list_of_orders": [{"order": "the ground state's order (spins opposed in half of the Gd–Gd pairs at 3.92 Å, half at 7.18 Å and half at 8.01 Å)", "energy_meV_per_magnetic_atom": -1.8}, {"order": "spins opposed in all of the Gd–Gd pairs at 3.92 Å, all at 7.18 Å and all at 8.01 Å", "energy_meV_per_magnetic_atom": -0.7}, {"order": "spins opposed in all of the Gd–Gd pairs at 3.92 Å, none at 7.18 Å and all at 8.01 Å", "energy_meV_per_magnetic_atom": -0.7}, {"order": "spins opposed in all of the Gd–Gd pairs at 3.92 Å, all at 7.18 Å and none at 8.01 Å", "energy_meV_per_magnetic_atom": -0.7}, {"order": "parallel spins", "energy_meV_per_magnetic_atom": 0}]}, "ground_state": {"method": "r²SCAN+rVV10", "program": "dft", "energy_above_hull_meV_per_atom": 110}, "notes_on_the_results": {"notes": ["By their coarse meshes of k-points, the list's energies can be several meV off.", "Spins are opposed in half of the Gd–Gd pairs at 3.92 Å and in all at 4.11 Å. The spins form alternating (012) layers, 3.1 Å apart.", "This is the lowest state found from nine collinear starts. The list's distances and energies, per Gd, are from rougher runs with fewer k-points, on the structure relaxed from parallel spins. With the full k-points, and relaxed only where that promised a gain, this state lies 1.8 meV per Gd below parallel spins. Relaxing this order promised next to no gain, so its structure is the one to which the parallel start relaxed. The list leaves out further states, from −0.7 up."]}}